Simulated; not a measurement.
{"material": "amorphous Ga₁₂Se₇₄Te₁₄", "nominal_atomic_percent": {"Ga": 12.0, "Se": 74.0, "Te": 14.0}, "how_its_cells_were_made": "A learned potential (a NEP) cooled 6 melts of about 100 atoms (starting temperature 1200 K) at 0.7 K/ps, under 0.3 GPa, and another, PET-MAD, annealed them. VASP, in r²SCAN+rVV10 without spin, then relaxed each glass's atoms and volume at 0 K. The melts were cooled under a load, which was chosen to bring six trial glasses near their measured densities. So fast a quench leaves more disorder than a real glass has, and the composition may really crystallise or unmix.", "cell": "Number 2 of 6. One cell's values scatter about the glass's.", "atoms_in_the_cell": {"Ga": 12, "Se": 74, "Te": 14}, "structure": {"method": "A learned potential's quench, last relaxed in r²SCAN+rVV10 by our DFT code.", "cubic_cell_side_angstrom": 14.367, "positions_angstrom": {"Ga": [[5.78, 13.4, 5.97], [7.62, 13.32, 12.78], [8.69, 0.79, 5.57], [11.04, 1.85, 3.54], [10.85, 1.64, 14.29], [7.87, 1.09, 2.01], [6.39, 2.0, 11.24], [8.62, 11.42, 6.19], [13.99, 1.11, 1.63], [6.11, 10.82, 8.93], [0.6, 12.06, 1.61], [7.95, 14.04, 9.11]], "Se": [[13.51, 4.31, 9.52], [10.23, 5.21, 7.81], [11.6, 2.49, 12.14], [4.48, 3.09, 10.18], [12.7, 9.04, 11.18], [12.34, 11.3, 10.48], [3.18, 7.97, 3.87], [0.74, 2.66, 9.42], [2.96, 7.46, 14.32], [8.56, 0.94, 14.01], [5.58, 3.79, 3.23], [2.32, 12.52, 10.75], [10.72, 7.01, 2.22], [10.05, 9.62, 13.16], [6.03, 10.44, 0.45], [3.53, 12.98, 5.05], [8.45, 7.34, 1.95], [7.92, 3.45, 2.4], [13.35, 1.47, 3.9], [13.2, 4.88, 4.87], [11.71, 14.17, 9.52], [9.97, 2.84, 5.5], [7.67, 12.09, 0.5], [6.84, 11.73, 4.67], [12.22, 8.06, 6.56], [1.66, 3.55, 7.34], [1.14, 7.3, 12.8], [0.61, 13.21, 7.95], [14.26, 10.96, 7.61], [11.46, 7.07, 8.56], [1.06, 2.82, 12.66], [11.5, 9.3, 1.93], [14.09, 6.73, 6.03], [7.97, 9.78, 7.85], [9.48, 14.27, 3.41], [12.1, 14.17, 0.81], [13.67, 11.9, 3.57], [2.79, 5.83, 4.79], [9.14, 12.86, 10.97], [1.72, 13.68, 12.72], [4.02, 5.4, 0.07], [5.43, 7.97, 3.26], [6.59, 8.36, 5.29], [9.81, 5.56, 10.9], [10.32, 5.29, 13.24], [0.29, 3.18, 0.51], [10.61, 3.31, 1.67], [13.06, 0.1, 7.57], [8.17, 1.94, 9.66], [13.6, 7.26, 14.19], [5.73, 13.17, 8.48], [3.84, 10.01, 8.49], [6.58, 10.27, 11.26], [12.65, 5.22, 13.31], [3.44, 2.21, 6.74], [5.51, 4.84, 7.0], [8.21, 7.25, 10.62], [6.41, 1.29, 5.74], [5.58, 14.2, 11.99], [2.46, 10.47, 1.5], [4.36, 7.78, 7.86], [9.44, 13.52, 7.24], [14.16, 9.65, 4.07], [13.91, 5.58, 2.73], [7.02, 3.46, 13.17], [1.64, 14.21, 1.51], [12.92, 0.67, 11.38], [9.97, 10.66, 2.95], [14.08, 11.16, 13.84], [5.72, 14.34, 2.05], [5.78, 4.91, 9.46], [10.71, 10.83, 5.2], [0.8, 7.21, 9.03], [2.93, 1.41, 12.7]], "Te": [[4.18, 1.96, 2.3], [5.93, 5.7, 12.68], [3.22, 6.39, 9.67], [7.44, 6.02, 5.89], [11.94, 3.29, 7.53], [12.01, 12.32, 12.94], [8.06, 7.8, 13.81], [0.73, 9.31, 10.36], [3.71, 10.6, 11.84], [3.92, 11.93, 0.01], [9.13, 9.82, 10.69], [2.47, 0.82, 4.72], [1.53, 9.91, 5.93], [1.92, 4.6, 2.71]]}}, "density": {"method": "The volume that VASP's r²SCAN+rVV10 gave after the learned potential's quench.", "known_error": "It was about 4% under the measured density in 32 chalcogenide glasses and films.", "g_per_cm3": 4.74}, "thermal_conductivity": {"method": "Calculated by the harmonic theory of Allen and Feldman, in r²SCAN+rVV10 without spin, by our plane-wave PAW DFT code. That relaxed the cell's atoms again at its volume, to 0.003 eV/Å, and found its force constants by perturbation theory, at 420 eV and Γ. They were interpolated to 4×4×4 wavevectors. The long-ranged forces of the Born charges are left out in this cell, where the filled and empty levels at that k-point, which may be a defect's, lie within 0.5 eV, and the levels there are smeared by 0.05 eV. A mode's diffusivity sums its couplings to the others by the heat flux, and we gave that sum's delta function a Gaussian's standard deviation of 0.34 meV, which is four spacings of the lower half of the modes. The modes have Bose–Einstein statistics, and the structure is frozen at every temperature. Anharmonicity, the long free paths of sound waves, any electrons' heat and a film's interfaces are left out.", "known_error": "It usually reads low, and it failed its check on changes. For about 35 chalcogenide glasses and films at room temperature, it gave a median of about 0.75 of the measured value, and 0.6 to 1.15 for eight in ten. Most bulk selenides read about 0.7, as did Ge₂Sb₂Te₅, the best-measured film, while one laboratory's films and two Te-rich glasses mostly read high. It followed the changes among bulk Ge–Ga–Se glasses, but among like tellurides it did worse than assuming none. Other temperatures are unchecked, and many such glasses soften or crystallise below 600 K.", "at_300_k_w_per_m_k": 0.158, "along_x_y_and_z_at_300_k_w_per_m_k": [0.161, 0.153, 0.159], "by_temperature_w_per_m_k": {"100 K": 0.146, "150 K": 0.153, "200 K": 0.155, "250 K": 0.157, "300 K": 0.158, "400 K": 0.158, "500 K": 0.159, "600 K": 0.159}}, "run_times": ["r²SCAN+rVV10 relaxation, perturbation theory and Allen–Feldman sums in our DFT code (100 atoms): 4,236 s on 16 vCPUs (AMD EPYC)."]}